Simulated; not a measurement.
{"formula": "KAgMoBr6", "space_group": "C2/c", "property": "relaxed structure and formation energy", "method": {"name": "r²SCAN+U+rVV10 (U = 2.7 eV on Mo)", "program": "dft", "known_error": "On oxides and halides with a U in our tests, it missed measured formation enthalpies by 0.03 eV per atom and volumes by 2% on average. Its competing phases and elements may have used any of our builds. Put on one zero, their energies agreed within 0.13 meV per atom in nine of ten, but about one magnetic run in fifty ended in another state."}, "notes": ["A learned potential took the relaxation's first steps, and DFT finished it. No distortion of lower symmetry was looked for, except any that an order of spins or orbitals brings, so the crystal may be unstable against one.", "The hull is built from a list of measured and predicted phases of these elements, in the same method. Most of those were relaxed by a learned potential and then loosely by DFT, which in a few left the potential's cell as it was.", "The energies of the metals with a U, and of O₂, F₂ and Cl₂, each have a shift that is fitted to measured formation enthalpies.", "A label such as Br1 counts that element's sites, in the structure's order.", "The formation energy is relative to bcc K, fcc Ag, Mo's fitted energy and solid Br₂.", "Our list of phases has no other structure of this formula, so none was compared.", "Its gap is called direct or indirect in the zone of the magnetic cell, which is twice as large as the crystal's primitive cell and folds its bands.", "r²SCAN+U+rVV10 can choose the wrong magnetic order, or give one to a crystal that really has none."], "caution": "Some of these results are doubtful; see the notes after them.", "structure": {"cell": {"a": 7.112, "b": 11.626, "c": 14.016, "beta": 92.12}, "sites": [["K", "4a", 0, 0, 0], ["Ag", "4e", 0, 0.3239, 0.25], ["Mo", "4e", 0, 0.6598, 0.25], ["Br", "8f", 0.1287, 0.4911, 0.3614], ["Br", "8f", 0.1595, 0.1961, 0.8672], ["Br", "8f", 0.1936, 0.1666, 0.3481]], "relaxed_in": "r²SCAN+U+rVV10 (U = 2.7 eV on Mo)", "before_relaxation": {"source": "a calculated one from the Alexandria database", "space_group": "P-31c", "cell": {"a": 7.201, "c": 13.962}, "sites": [["K", "2b", 0, 0, 0], ["Ag", "2c", "1/3", "2/3", 0.25], ["Mo", "2d", "2/3", "1/3", 0.25], ["Br", "12i", 0.0331, 0.3862, 0.6439]]}}, "values": {"formation_energy_eV_per_atom": -0.901, "energy_above_hull_meV_per_atom": 59, "band_gap_eV": 0.34, "gap_is_direct": true, "least_direct_gap_eV": 0.34, "density_g_per_cm3": 4.14, "volume_Å3_per_atom": 32.17, "magnetic_order": "antiferromagnetic", "kind_of_order_is_decided_in_this_method": true, "net_moment_μB_per_formula_unit": 0.0, "dimensions_of_bonding": 3, "is_polar": false, "nearest_neighbours_Å": {"Mo–Br": 2.58, "Ag–Br": 2.64, "K–Br": 3.18}, "neighbours": {"K": "6 Br (2 at 3.18, 2 at 3.22 and 2 at 3.23 Å) [KBr₆ octahedron, angles 83 to 97°]", "Ag": "6 Br (4 at 2.64 and 2 at 2.99 Å) [AgBr₆ octahedron, uneven bonds, angles 79 to 96°]", "Mo": "6 Br (2 at 2.58, 2 at 2.62 and 2 at 2.65 Å) [MoBr₆ octahedron, angles 84 to 99°]", "Br1": "1 Ag at 2.64 Å, 1 Mo at 2.65 Å (Ag–Br–Mo 95°) and 1 K at 3.22 Å", "Br2": "1 Mo at 2.58 Å, 1 Ag at 2.99 Å and 1 K at 3.18 Å", "Br3": "1 Mo at 2.62 Å, 1 Ag at 2.64 Å (Mo–Br–Ag 100°) and 1 K at 3.23 Å"}, "shortest_distances_of_other_pairs_Å": {"Ag–Mo": 3.9}, "lowest_mixture_of_other_formulas": [{"formula": "KAgBr3", "space_group": "Pnma", "share_of_atoms": 0.556, "formation_energy_eV_per_atom": -1.013, "structure_is_from": "Alexandria"}, {"formula": "MoBr3", "space_group": "R-3", "share_of_atoms": 0.444, "formation_energy_eV_per_atom": -0.895, "structure_is_by_analogy": true}], "energy_above_that_mixture_meV_per_atom": 59}, "notes_on_the_results": {"notes": ["The crystal's relaxation began in space group P-31c with 18 atoms in the primitive cell, and didn't keep that symmetry.", "Through its 6 Br, Ag shares edges with 3 Mo. Through its 6 Br, Mo shares edges with 3 Ag. That count leaves out K.", "Against the structure on which the magnetic orders were first compared, the lowest one's relaxation strains the crystal by up to 3.9% and shifts atoms by up to 0.24 Å.", "Occupations of the d shells' natural orbitals, out of 1 for each spin, with U = 2.7 eV on Mo: Mo, majority 0.99, 0.97 × 2, 0.40, 0.39 and minority 0.31, 0.30, 0.10, 0.09 × 2.", "The electrons with a U may settle in several states, and this is the lowest that a search found in this cell.", "The gap in r²SCAN+U+rVV10 may be too narrow, but a U on Mo or W can also open a gap in a crystal that is really a metal."]}, "run_times": {"relaxation_and_ground_state": ["The learned potential PET-MAD, first guess at the structure, which DFT may not use (18 atoms): 13 s on 4 vCPUs (AMD EPYC).", "r²SCAN+U+rVV10 single point, 58 runs: from 9 s (18 atoms, 75 k-points, light settings) to 3.8 min (36 atoms, 96 k-points, spin-polarised) on 16 vCPUs, summing to 35 min.", "r²SCAN+U+rVV10 search for the lowest filling of the orbitals, 2 runs (18 atoms, spin-polarised, light settings): 67 s (9 k-points) and 1.9 min (2×2×2 k-mesh) on 4 vCPUs (Intel Xeon).", "r²SCAN+U+rVV10 search for the lowest filling of the orbitals (36 atoms, 4 k-points, spin-polarised, light settings): 37 s on 16 vCPUs (Intel Xeon).", "r²SCAN+U+rVV10 relaxation, 4 runs (spin-polarised): from 29 s (36 atoms, 20 k-points, 6 steps) to 3.4 min (36 atoms, 45 k-points, 11 steps) on 16 vCPUs, summing to 5.4 min.", "r²SCAN+U+rVV10 single point with band energies, 3 runs (36 atoms, 96 k-points, spin-polarised): from 1.9 min (bands at 10 k-points) to 2.8 min (bands at 54 k-points) on 16 vCPUs (Intel Xeon), summing to 7.4 min.", "Together these used 13 vCPU-hours."]}}